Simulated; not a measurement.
{"formula": "La2Rh3Ge", "space_group": "R-3m", "property": "relaxed structure and formation energy", "method": {"name": "r²SCAN", "program": "dft", "known_error": "On alloys and other crystals with few anions or none in our tests, it missed measured formation enthalpies by 0.05 eV per atom and volumes by 1.5% on average. Its competing phases and elements may have used any of our builds. Put on one zero, their energies agreed within 0.13 meV per atom in nine of ten, but about one magnetic run in fifty ended in another state."}, "notes": ["A learned potential took the relaxation's first steps, and DFT finished it. No distortion of lower symmetry was looked for, except any that an order of spins or orbitals brings, so the crystal may be unstable against one.", "The hull is built from a list of measured and predicted phases of these elements, in the same method. Most of those were relaxed by a learned potential and then loosely by DFT, which in a few left the potential's cell as it was.", "In our tests the cohesive energies of 22 transition metals missed by 0.4 eV per atom on average, and a compound carries its elements' errors in proportion.", "The states at the Fermi level are averaged over about 0.1 eV.", "The formation energy is relative to double hcp La, fcc Rh and diamond Ge.", "Our list of phases has no other structure of this formula, so none was compared."], "values": {"formation_energy_eV_per_atom": -0.875, "energy_above_hull_meV_per_atom": 16, "cohesive_energy_eV_per_atom": 5.55, "band_gap_eV": 0.0, "states_at_fermi_level_per_eV_per_atom": 0.47, "unenhanced_sommerfeld_coefficient_mJ_per_K2_per_mol_of_atoms": 1.1, "density_g_per_cm3": 9.61, "volume_Å3_per_atom": 18.98, "magnetic_order": "none", "dimensions_of_bonding": 3, "is_polar": false, "nearest_neighbours_Å": {"Rh–Ge": 2.6, "La–Rh": 2.93}, "neighbours": {"La": "9 Rh (3 at 2.93 and 6 at 3.27 Å), 4 La (1 at 3.17 and 3 at 3.41 Å) and 3 Ge at 3.33 Å", "Rh": "2 Ge at 2.60 Å (180° apart), 4 Rh at 2.87 Å and 6 La (2 at 2.93 and 4 at 3.27 Å)", "Ge": "6 Rh at 2.60 Å and 6 La at 3.33 Å [icosahedron]"}, "lowest_mixture_of_other_formulas": [{"formula": "LaRh2Ge", "space_group": "Cmcm", "share_of_atoms": 0.667, "formation_energy_eV_per_atom": -0.931, "structure_is_from": "OQMD"}, {"formula": "LaRh", "space_group": "P6_3/mmc", "share_of_atoms": 0.333, "formation_energy_eV_per_atom": -0.812, "structure_is_from": "Alexandria"}], "energy_above_that_mixture_meV_per_atom": 16}, "structure": {"cell": {"a": 5.73, "c": 12.011}, "sites": [["La", "6c", 0, 0, 0.3681], ["Rh", "9d", 0.5, 0, 0.5], ["Ge", "3a", 0, 0, 0]], "relaxed_in": "r²SCAN", "before_relaxation": {"source": "a calculated one from the Open Quantum Materials Database", "space_group": "R-3m", "cell": {"a": 5.75, "c": 12.124}, "sites": [["La", "6c", 0, 0, 0.3695], ["Rh", "9d", 0.5, 0, 0.5], ["Ge", "3a", 0, 0, 0]]}}, "notes_on_the_results": {"notes": ["The relaxed crystal is itself among the listed phases, one built by analogy with a form of Pr₂Rh₃Ge.", "No lower state came from starting with parallel spins."]}, "run_times": {"relaxation_and_ground_state": ["The learned potential PET-MAD, first guess at the structure, which DFT may not use (6 atoms): 15 s on 4 vCPUs (AMD EPYC).", "r²SCAN single point, 5 runs (6 atoms): from 8 s (80 k-points, spin-polarised) to 11 s (7×7×7 k-mesh, spin-polarised, light settings) on 4 vCPUs (AMD EPYC), summing to 47 s.", "r²SCAN relaxation (6 atoms, 7×7×7 k-mesh, 6 steps): 16 s on 4 vCPUs (AMD EPYC).", "r²SCAN single point with band energies (6 atoms, 500 k-points, bands at 247 k-points): 19 s on 4 vCPUs (AMD EPYC).", "Together these used 6.5 vCPU-minutes."]}}